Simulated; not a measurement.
{"formula": "NaCr2Cl6", "space_group": "C2/m", "property": "orbital make-up of the electronic states", "method": {"name": "r²SCAN+U (U = 1 eV on Cr), with Löwdin's projections of the states", "program": "our DFT code", "known_error": "In our tests on eleven compounds of Cr to Ni, VASP's U, which acts on other orbitals than our DFT code's, gave the d states 1 to 9 points more of the valence edge, in one made the lowest empty state another band's, and moved the d states' centre up by up to 0.4 eV and the anion's p down by up to 0.6 in the five where those were compared, while another choice of orbitals often changes a share by 10 to 60% of itself."}, "notes": ["Our DFT code projects the states on free atoms' orbitals, made orthogonal by Löwdin's method, and our own script averages over energy, so counts and shares are approximate.", "A shell's centre is the mean energy of the middle 80% of its filled states, over all its element's atoms, and its marks are the means around their 10% and 90% points. Its count includes its share of the bonds, so a formally empty shell has one too.", "Energies are from the valence-band top, and states are counted down to −17 eV. A shell may have gaps between its marks, so its centre is a mean and needn't be a level. Weight in a distant band can pull a mark far out, and the centre too.", "The U lowers the filled states of the shell that it acts on and raises the empty ones, so these figures depend on its size.", "The shares of the highest filled and the lowest empty state are means over any states that are degenerate with them. Those within 0.3 eV can differ, since a flatter band nearby can outweigh that state.", "The rest of the states lies in shells that aren't named, such as most elements' outer s, or in no orbital, as between the atoms. Most metals' empty p shells aren't projected on, so their neighbours' counts and shares take in part of that weight.", "The remaining notes are on the crystal's structure and ground state.", "In our tests on five chlorides and bromides, the gap in r²SCAN with a U was up to 1.5 eV too narrow.", "r²SCAN+U can choose the wrong magnetic order, or give one to a crystal that really has none.", "With a U, an order of the d orbitals can distort a crystal far more than it really does."], "caution": "The crystal's structure or ground state is in some doubt; see the notes after the results.", "values": {"filled_shells": {"Cr 3d": {"electrons_per_atom": 4.5, "centre_eV": -3.46, "lower_mark_eV": -6.1, "upper_mark_eV": -1.5}, "Cl 3p": {"electrons_per_atom": 5.5, "centre_eV": -4.27, "lower_mark_eV": -5.8, "upper_mark_eV": -2.8}}, "shares_within_0.3_eV_of_the_valence_band_top_percent": {"Cr 3d": 64, "Cl 3p": 29, "the rest": 6}, "shares_within_0.3_eV_of_the_conduction_band_bottom_percent": {"Cr 3d": 60, "Cl 3p": 36, "the rest": 4}, "shares_of_the_highest_filled_state_percent": {"Cr 3d": 63, "Cl 3p": 32, "the rest": 6}, "shares_of_the_lowest_empty_state_percent": {"Cr 3d": 62, "Cl 3p": 34, "the rest": 4}, "other_spins_edge_below_the_valence_band_top_eV": 2.72, "other_spins_edge_above_the_conduction_band_bottom_eV": 2.18, "top_and_bottom_have_opposite_spins": false}, "structure": {"cell": {"a": 6.178, "b": 11.111, "c": 6.081, "beta": 90.36}, "sites": [["Na", "2a", 0, 0, 0], ["Cr", "4h", 0, 0.3302, 0.5], ["Cl", "4i", 0.3555, 0, 0.7157], ["Cl", "8j", 0.1878, 0.1816, 0.272]], "relaxed_in": "r²SCAN+U (U = 1 eV on Cr)", "starting_structure": "a calculated one from the Alexandria database"}, "ground_state": {"method": "r²SCAN+U", "program": "our DFT code", "energy_above_hull_meV_per_atom": 25, "magnetic_order": "ferromagnetic", "kind_of_order_is_decided_in_this_method": false}, "notes_on_the_results": {"notes": ["The remaining notes are on the crystal's structure and ground state.", "The crystal's relaxation began in space group P-31m with 9 atoms in the primitive cell, and didn't keep that symmetry.", "The magnetic order is undecided, since the lowest states are too close to rank with confidence.", "The electrons with a U may settle in several states, and this is the lowest that a search found in this cell."]}, "run_times": {"this_property": ["Our DFT code, r²SCAN+U single point with density of states (9 atoms, 294 k-points, 1,089-point k-mesh for the density of states, spin-polarised): 1.8 min on 16 vCPUs (Intel Xeon)."]}}